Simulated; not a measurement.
{"formula": "Ca2MgWN4", "space_group": "Pmn2_1", "property": "orbital make-up of the electronic states", "method": {"name": "r²SCAN, with Löwdin's projections of the states", "program": "our DFT code", "known_error": "In our tests on 61 crystals, our DFT code and VASP agreed within 0.05 eV on a centre and 1 point on a share nine times in ten, but another choice of orbitals often changes a share by 10 to 60% of itself, and typically moves a centre by 0.1 eV, or by 0.3 for an early metal's d and 0.7 for a metal's p."}, "notes": ["Our DFT code projects the states on free atoms' orbitals, made orthogonal by Löwdin's method, and our own script averages over energy, so counts and shares are approximate.", "A shell's centre is the mean energy of the middle 80% of its filled states, over all its element's atoms, and its marks are the means around their 10% and 90% points. Its count includes its share of the bonds, so a formally empty shell has one too.", "What a shell has below the lowest energy that is counted, as in the 2s bands of N, O and F, is left out, so its count can be short.", "Energies are from the valence-band top, and states are counted down to −12 eV. A shell may have gaps between its marks, so its centre is a mean and needn't be a level. Weight in a distant band can pull a mark far out, and the centre too.", "The shares of the highest filled and the lowest empty state are means over any states that are degenerate with them. Those within 0.3 eV can differ, since a flatter band nearby can outweigh that state.", "The empty d shell of Ca is projected on for the shares, and not for the counts.", "The d shell of Ca is wide enough to take in part of the neighbours' states, so its weight in the filled states can be too high.", "These states are calculated without spin–orbit coupling, which would split W 5d.", "The remaining notes are on the crystal's structure and ground state.", "The gap in r²SCAN is typically 20 to 30% too narrow, by our tests."], "caution": "Some of these results are doubtful; see the notes after them.", "structure": {"cell": {"a": 7.071, "b": 6.418, "c": 5.427}, "sites": [["Ca", "4b", 0.2471, 0.1762, 0], ["Mg", "2a", 0, 0.3476, 0.4828], ["W", "2a", 0, 0.6616, 0.9754], ["N", "2a", 0, 0.3936, 0.104], ["N", "2a", 0, 0.6379, 0.6376], ["N", "4b", 0.2273, 0.8069, 0.0517]], "relaxed_in": "r²SCAN", "starting_structure": "a calculated one from the Alexandria database"}, "values": {"filled_shells": {"W 5d": {"electrons_per_atom": 3.5, "centre_eV": -3.25, "lower_mark_eV": -3.9, "upper_mark_eV": -2.5}, "N 2p": {"electrons_per_atom": 4.5, "centre_eV": -1.85, "lower_mark_eV": -3.6, "upper_mark_eV": -0.4}}, "shares_within_0.3_eV_of_the_valence_band_top_percent": {"N 2p": 90, "Ca 3d": 6, "the rest": 3}, "shares_within_0.3_eV_of_the_conduction_band_bottom_percent": {"Ca 3d": 24, "W 5d": 19, "N 2p": 9, "the rest": 48}, "shares_of_the_highest_filled_state_percent": {"N 2p": 96, "the rest": 4}, "shares_of_the_lowest_empty_state_percent": {"Ca 3d": 21, "W 5d": 13, "N 2p": 8, "the rest": 58}}, "ground_state": {"method": "r²SCAN", "program": "our DFT code", "energy_above_hull_meV_per_atom": 35, "magnetic_order": "none"}, "notes_on_the_results": {"notes": ["The rest of the states lies in shells that aren't named, such as most elements' outer s, or in no orbital, as between the atoms. At the conduction-band bottom it is so large that the named shells are a poor description. Most metals' empty p shells aren't projected on, so their neighbours' counts and shares take in part of that weight."]}, "run_times": {"this_property": ["Our DFT code, r²SCAN single point with density of states, 2 runs (16 atoms, 80 k-points, 720-point k-mesh for the density of states): 41 to 43 s each on 16 vCPUs (AMD EPYC).", "Of these, the runs added for the analysis of the shells (methods run: r²SCAN) used 11 vCPU-minutes.", "Of these, the runs added for the analysis of the band edges (methods run: r²SCAN) used 11 vCPU-minutes.", "A calculation may also rest on runs that weren't added for it."]}}